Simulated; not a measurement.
{"formula": "Ag2NiF4", "space_group": "Pbam", "property": "orbital make-up of the electronic states", "method": {"name": "r²SCAN+U (U = 2.4 eV on Ni), with Löwdin's projections of the states", "program": "our DFT code", "known_error": "In our tests on eleven compounds of Cr to Ni, VASP's U, which acts on other orbitals than our DFT code's, gave the d states 1 to 9 points more of the valence edge, in one made the lowest empty state another band's, and moved the d states' centre up by up to 0.4 eV and the anion's p down by up to 0.6 in the five where those were compared, while another choice of orbitals often changes a share by 10 to 60% of itself."}, "notes": ["Our DFT code projects the states on free atoms' orbitals, made orthogonal by Löwdin's method, and our own script averages over energy, so counts and shares are approximate.", "A shell's centre is the mean energy of the middle 80% of its filled states, over all its element's atoms, and its marks are the means around their 10% and 90% points. Its count includes its share of the bonds, so a formally empty shell has one too.", "What a shell has below the lowest energy that is counted, as in the 2s bands of N, O and F, is left out, so its count can be short.", "Energies are from the valence-band top, and states are counted down to −12 eV. A shell may have gaps between its marks, so its centre is a mean and needn't be a level. Weight in a distant band can pull a mark far out, and the centre too.", "The U lowers the filled states of the shell that it acts on and raises the empty ones, so these figures depend on its size.", "The shares of the highest filled and the lowest empty state are means over any states that are degenerate with them. Those within 0.3 eV can differ, since a flatter band nearby can outweigh that state.", "The remaining notes are on the crystal's structure and ground state.", "In our tests on five chlorides and bromides, the gap in r²SCAN with a U was up to 1.5 eV too narrow. We have tested no fluoride, whose gap may be several eV too narrow.", "r²SCAN+U can choose the wrong magnetic order, or give one to a crystal that really has none."], "caution": "Some of these results are doubtful; see the notes after them.", "values": {"filled_shells": {"Ag 4d": {"electrons_per_atom": 9.9, "centre_eV": -1.12, "lower_mark_eV": -3.0, "upper_mark_eV": -0.4}, "Ni 3d": {"electrons_per_atom": 8.2, "centre_eV": -2.5, "lower_mark_eV": -5.6, "upper_mark_eV": -1.1}, "F 2p": {"electrons_per_atom": 5.7, "centre_eV": -3.95, "lower_mark_eV": -5.6, "upper_mark_eV": -1.2}}, "shares_within_0.3_eV_of_the_valence_band_top_percent": {"Ag 4d": 69, "F 2p": 26, "Ni 3d": 4, "the rest": 1}, "shares_within_0.3_eV_of_the_conduction_band_bottom_percent": {"Ag 4d": 8, "F 2p": 6, "the rest": 86}, "shares_of_the_highest_filled_state_percent": {"Ag 4d": 61, "F 2p": 34, "Ni 3d": 5}, "shares_of_the_lowest_empty_state_percent": {"Ag 4d": 9, "F 2p": 3, "the rest": 88}}, "structure": {"cell": {"a": 6.213, "b": 9.48, "c": 3.064}, "sites": [["Ag", "4g", 0.0433, 0.3444, 0], ["Ni", "2b", 0, 0, 0.5], ["F", "4g", 0.1891, 0.0647, 0], ["F", "4h", 0.1548, 0.8177, 0.5]], "relaxed_in": "r²SCAN+U (U = 2.4 eV on Ni)", "starting_structure": "a calculated one from the Alexandria database"}, "ground_state": {"method": "r²SCAN+U", "program": "our DFT code", "energy_above_hull_meV_per_atom": 1, "magnetic_order": "antiferromagnetic", "kind_of_order_is_decided_in_this_method": false}, "notes_on_the_results": {"notes": ["The rest of the states lies in shells that aren't named, such as most elements' outer s, or in no orbital, as between the atoms. At the conduction-band bottom it is so large that the named shells are a poor description. Most metals' empty p shells aren't projected on, so their neighbours' counts and shares take in part of that weight.", "The remaining notes are on the crystal's structure and ground state.", "The magnetic order is undecided, since the lowest states are too close to rank with confidence."]}, "run_times": {"this_property": ["Our DFT code, r²SCAN+U single point with density of states (14 atoms, 96 k-points, 972-point k-mesh for the density of states, spin-polarised): 41 s on 16 vCPUs (AMD EPYC)."]}}